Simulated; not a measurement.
{"formula": "Ag3F8", "space_group": "P2_1/c", "property": "band gap", "method": {"name": "HSE06, without phonons or spin–orbit coupling", "program": "dft", "known_error": "We have no test on such magnets, and in our tests on 44 magnetic insulators of 3d metals HSE06 missed the measured gap by 0.7 eV on average."}, "notes": ["Whether the gap is direct is judged in the zone of the magnetic cell, which is twice as large as the crystal's primitive cell and folds its bands.", "The remaining notes are on the crystal's structure and ground state.", "r²SCAN can choose the wrong magnetic order, or give one to a crystal that really has none."], "caution": "The crystal's structure or ground state is in some doubt; see the notes after the results.", "values": {"band_gap_eV": 2.49, "gap_type": "direct", "least_direct_gap_eV": 2.49, "sizes_of_the_largest_moments_within_atomic_spheres_μB": {"Ag": 0.63}}, "structure": {"cell": {"a": 4.952, "b": 11.155, "c": 6.961, "beta": 128.99}, "sites": [["Ag", "2a", 0, 0, 0], ["Ag", "4e", 0.2506, 0.1855, 0.5218], ["F", "4e", 0.0522, 0.7183, 0.7695], ["F", "4e", 0.0894, 0.0347, 0.3373], ["F", "4e", 0.4173, 0.1679, 0.208], ["F", "4e", 0.4621, 0.5928, 0.6711]], "relaxed_in": "r²SCAN", "starting_structure": "a measured one from the Crystallography Open Database"}, "ground_state": {"method": "r²SCAN", "program": "dft", "energy_above_hull_meV_per_atom": 0, "band_gap_eV": 0.83, "magnetic_order": "antiferromagnetic", "kind_of_order_is_decided_in_this_method": false}, "notes_on_the_results": {"notes": ["The remaining notes are on the crystal's structure and ground state.", "The magnetic order is undecided, since the lowest states are too close to rank with confidence.", "The gap depends on the order: in r²SCAN and on the same k-points, another state, with a net moment of 1.0 μB per formula unit, has a gap that is 0.11 eV narrower."]}, "run_times": {"this_property": ["HSE06 single point with band energies (44 atoms, 12 k-points, bands at 3 k-points, spin-polarised): 2.2 min on 32 vCPUs (AMD EPYC)."]}}